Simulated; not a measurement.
{"formula": "MgZnNi4O8", "space_group": "C2/m", "property": "effective masses", "method": {"name": "r²SCAN+U without spin–orbit coupling or phonons, as the bare bands' conductivity masses, averaged over each edge's carriers at 300 K", "program": "The DFT code and BoltzTraP2 26.3.1", "known_error": "We have no test on magnets, whose masses depend strongly on the functional and the U."}, "notes": ["A carrier's mass is the harmonic mean over directions.", "The distance to the next band is the least at one k-point, among the states within 0.1 eV of the edge.", "The moments are held in their order, which a real crystal may have lost at 300 K. Another order, even of nearly the same energy, can halve or double a heavy mass.", "These masses can depend strongly on the U, and with the same U two codes differed by a quarter in one of our tests. Real carriers in such a crystal may hop as small polarons, which are left out.", "The remaining notes are on the crystal's structure and ground state.", "In our tests on oxides of divalent Mn or Ni, the gap in r²SCAN with a U was mostly too narrow, by up to 1.8 eV.", "r²SCAN+U can choose the wrong magnetic order, or give one to a crystal that really has none."], "caution": "Some of these results are doubtful; see the notes after them.", "structure": {"cell": {"a": 10.135, "b": 5.729, "c": 5.957, "beta": 125.31}, "sites": [["Mg", "2a", 0, 0, 0], ["Zn", "2b", 0, 0.5, 0], ["Ni", "2c", 0, 0, 0.5], ["Ni", "2d", 0, 0.5, 0.5], ["Ni", "4f", 0.25, 0.25, 0.5], ["O", "4i", 0.247, 0, 0.702], ["O", "4i", 0.2517, 0, 0.2954], ["O", "8j", 0.0242, 0.2489, 0.2744]], "relaxed_in": "r²SCAN+U (U = 2.4 eV on Ni)", "starting_structure": "a calculated one from the Materials Project"}, "values": {"electron_mass_mₑ": 0.89, "electron_masses_by_direction_mₑ": {"at 3° from the normal to the bc plane": 0.74, "along b": 0.98, "at 3° from c": 1.0}, "electron_density_of_states_mass_mₑ": 0.86, "effective_density_of_conduction_states_at_300_K_per_cm3": 2e+19, "distance_to_the_next_conduction_band_of_its_spin_eV": 0.39, "hole_mass_mₑ": 2.1, "hole_masses_by_direction_mₑ": {"along b": 0.84, "at 7° from the normal to the ab plane": 5.5, "at 7° from a": 23}, "hole_density_of_states_mass_mₑ": 3.1, "effective_density_of_valence_states_at_300_K_per_cm3": 1.4e+20, "distance_to_the_next_valence_band_of_its_spin_eV": 0.14}, "ground_state": {"method": "r²SCAN+U", "program": "dft", "energy_above_hull_meV_per_atom": 41, "magnetic_order": "antiferromagnetic"}, "notes_on_the_results": {"notes": ["The gap of these bands, 0.69 eV, is well under HSE06's, 1.91, but HSE06 can overstate the gaps of such compounds, so either may be the nearer.", "The magnetic cell is twice as large as the crystal's primitive cell. That folds the bands, so the next band can be the same one, brought from another wavevector."]}, "run_times": {"this_property": ["r²SCAN+U single point with band energies, 5 runs (28 atoms, 160 k-points, spin-polarised): from 39 s (bands at 57 k-points) to 2.3 min (bands at 320 k-points) on 16 vCPUs (AMD EPYC), summing to 8.0 min.", "BoltzTraP2, band interpolation and Boltzmann transport (28 atoms, 12 bands, 566 irreducible k-points): 7 s on 4 vCPUs (AMD EPYC).", "Together these used 2.1 vCPU-hours."]}}